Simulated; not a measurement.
{"formula": "FeNi", "space_group": "C2/m", "property": "Bader charges", "method": {"name": "r²SCAN, with Bader's analysis of the density", "program": "our DFT code", "known_error": "In our tests on over 100 crystals, our DFT code's and VASP's mean charges of an element differed by 0.01 e in the median, and by about 0.3 e at most, in perchlorates, where our DFT code's match a calculation with all the electrons."}, "notes": ["A Bader charge is not an oxidation state: in a salt it's usually smaller, and in an alloy it also counts how the atoms share the space.", "Our own script averages the atoms' charges, and gives any maximum of the density on a bond between two like atoms of a non-metal or metalloid to those atoms.", "Electrons between the atoms, as in an electride, count as an atom's unless the density has a maximum there.", "The remaining notes are on the crystal's structure and ground state.", "r²SCAN puts the magnetic metals Cr, Fe and Co too low in energy beside many of their compounds, so one that has been made can seem unstable, most of all where that element is among its competing phases.", "r²SCAN can give a metal moments that are too large, or that the real one lacks, and can choose the wrong order."], "caution": "The crystal's structure or ground state is in some doubt; see the notes after the results.", "structure": {"cell": {"a": 8.32, "b": 2.516, "c": 4.359, "beta": 99.94}, "sites": [["Fe", "4i", 0.1212, 0, 0.3557], ["Ni", "4i", 0.3718, 0, 0.1352]], "relaxed_in": "r²SCAN", "starting_structure": "a calculated one from the Alexandria database"}, "values": {"mean_charges_e": {"Fe": 0.29, "Ni": -0.29}, "mean_basin_volumes_Å3": {"Fe": 10.9, "Ni": 11.6}}, "ground_state": {"method": "r²SCAN", "program": "our DFT code", "energy_above_hull_meV_per_atom": 46, "magnetic_order": "ferromagnetic"}, "notes_on_the_results": {"notes": ["The remaining notes are on the crystal's structure and ground state.", "The crystal lies 46 meV per atom above another structure of this formula, a measured one (COD 9010017) in space group P4/mmm."]}, "run_times": {"this_property": ["Our DFT code, r²SCAN single point with Bader charges (4 atoms, 5,184 k-points, spin-polarised): 87 s on 16 vCPUs (AMD EPYC)."]}}